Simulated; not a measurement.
{"formula": "SrSnTeSe", "space_group": "Pmm2", "property": "Mössbauer parameters", "of": {"nucleus": "119Sn"}, "method": {"name": "r²SCAN+rVV10", "program": "dft", "known_error": "In our tests its isomer shifts missed 27 measured ones by 0.12 mm/s on average, and its splittings were typically a quarter off, and too large for tin(II)."}, "notes": ["The parameters are for atoms at rest. Velocities are for the γ ray of 23.87 keV. The splitting has the sign of eQVzz, for the excited level's tabulated quadrupole moment Q of −132 mb (Stone, IAEA, INDC(NDS)-0833, 2021).", "The isomer shift is against CaSnO₃ or SnO₂, from the density at the nucleus by a straight line that is fitted to the measured shifts of 27 sites. How well it ranks similar crystals hasn't been tested.", "Spin–orbit coupling is left out, which can move the gradients at and beside Sn and Te. In our tests it moved some heavy elements' by next to nothing, and Bi's in Bi₂Se₃ by over half.", "Where the asymmetry is near 1, the signs and Vzz's axis say little.", "The remaining notes are on the crystal's structure and ground state.", "Without spin–orbit coupling, a narrow gap in r²SCAN+rVV10 of a compound of Sb, Te, Hg or Tl can be too wide as well as too narrow.", "With spin–orbit coupling a gap in r²SCAN+rVV10 is usually too narrow, so it needn't be nearer the real one than the gap without."], "structure": {"cell": {"a": 4.448, "b": 6.304, "c": 4.709}, "sites": [["Sr", "1a", 0, 0, 0], ["Sn", "1d", 0.5, 0.5, 0.4305], ["Te", "1c", 0.5, 0, 0.4968], ["Se", "1b", 0, 0.5, 0.0512]], "relaxed_in": "r²SCAN+rVV10", "starting_structure": "a calculated one from the Alexandria database"}, "values": {"sites": {"Sn": {"isomer_shift_mm_per_s": 3.55, "quadrupole_splitting_mm_per_s": 0.17, "Vzz_1e21_V_per_m2": -1.87, "asymmetry": 0.85, "Vzz_axis": "along b (towards a neighbouring Te)"}}}, "ground_state": {"method": "r²SCAN+rVV10", "program": "dft", "energy_above_hull_meV_per_atom": 112, "magnetic_order": "none"}, "notes_on_the_results": {"notes": ["By Löwdin's projections, Sn's valence shell holds 1.86 s and 1.78 p electrons, of which the p orbital along the axis of Vzz holds 0.63 electrons, and the two across it 0.58 each on average. These counts move charge from anions to cations, so they compare only between sites with like neighbours, and to about 0.03 electron. In our tests an imbalance of under 0.2 electron followed the gradient poorly. In a few test crystals an s electron was worth about +3.6 mm/s of shift, and a p electron −0.4."]}, "run_times": {"this_property": ["r²SCAN+rVV10 single point with electric field gradients (4 atoms, 280 k-points): 15 s on 4 vCPUs (AMD EPYC).", "r²SCAN+rVV10 single point (4 atoms, 280 k-points): 14 s on 4 vCPUs (AMD EPYC).", "Together these used 1.9 vCPU-minutes."]}}